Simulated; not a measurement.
{"formula": "CaCO3", "space_group": "R-3c", "property": "Seebeck coefficient against doping and temperature", "of": {"carriers": "electrons"}, "method": {"name": "Boltzmann equation at a constant relaxation time, on r²SCAN's bands with spin–orbit coupling", "program": "The DFT code and BoltzTraP2 26.3.1", "known_error": "In our only tests with gaps over 1 eV in r²SCAN, on three oxides and TiCoSb, whose gaps reach 2.2 eV, it fell short of all 14 measured coefficients, typically by a third."}, "notes": ["BoltzTraP2 interpolated the bands from 165 k-points that symmetry leaves distinct, and misses further points near the edges by about 1 meV.", "Each mass is that of one parabolic band with as many electrons and the same conductivity or Seebeck coefficient.", "The values without an axis are for grains of all orientations side by side.", "While one sign of carrier conducts, the coefficient depends on how the relaxation time changes with energy, and not on its length. The second set of values has scattering in proportion to the density of states, which in doped crystals missed measurements by more, nearly always falling short, and sometimes had the wrong sign.", "Doping only moves the Fermi level in the static crystal's bands, which is crude at 10²¹ per cm³. Phonon drag and polarons are left out, and whether the crystal can be so doped or so heated isn't calculated.", "The remaining notes are on the crystal's structure and ground state.", "The gap in r²SCAN is typically 20 to 30% too narrow, by our tests."], "caution": "Some of these results are doubtful; see the notes after them.", "structure": {"cell": {"a": 5.003, "c": 16.966}, "sites": [["Ca", "6b", 0, 0, 0], ["C", "6a", 0, 0, 0.25], ["O", "18e", 0.2571, 0, 0.25]], "relaxed_in": "r²SCAN", "starting_structure": "a calculated one from the Materials Project"}, "values": {"net_doping_per_cm3": [1e+18, 1e+19, 1e+20, 1e+21], "seebeck_coefficient_microvolt_per_K": {"300 K": [-675, -477, -288, -145], "600 K": [-794, -596, -399, -212], "900 K": [-836, -637, -439, -243]}, "seebeck_coefficient_with_scattering_by_density_of_states_microvolt_per_K": {"300 K": [-581, -383, -192, -54], "600 K": [-704, -506, -311, -142], "900 K": [-778, -580, -384, -201]}, "seebeck_coefficient_by_axis_microvolt_per_K": {"a": {"300 K": [-673, -476, -286, -144], "600 K": [-795, -597, -400, -214], "900 K": [-839, -640, -442, -247]}, "c": {"300 K": [-678, -480, -291, -145], "600 K": [-791, -593, -396, -207], "900 K": [-830, -632, -433, -237]}}, "conductivity_over_relaxation_time_1e18_per_ohm_m_s": {"300 K": [0.013, 0.13, 1.3, 12], "600 K": [0.011, 0.11, 1.1, 10], "900 K": [0.0094, 0.093, 0.93, 8.9]}, "conductivity_over_relaxation_time_by_axis_1e18_per_ohm_m_s": {"a": {"300 K": [0.013, 0.13, 1.3, 11], "600 K": [0.011, 0.11, 1.1, 9.9], "900 K": [0.0091, 0.091, 0.91, 8.8]}, "c": {"300 K": [0.014, 0.14, 1.4, 13], "600 K": [0.012, 0.12, 1.2, 11], "900 K": [0.0098, 0.098, 0.97, 9.3]}}, "fermi_level_above_the_conduction_band_bottom_eV": {"300 K": [-0.13, -0.07, -0.01, 0.08], "600 K": [-0.34, -0.22, -0.1, 0.04], "900 K": [-0.57, -0.39, -0.21, -0.02]}, "conductivity_mass_in_electron_masses": {"300 K": [2.1, 2.1, 2.1, 2.4], "600 K": [2.6, 2.6, 2.6, 2.7], "900 K": [3.0, 3.0, 3.0, 3.2]}, "seebeck_mass_in_electron_masses": {"300 K": [4.1, 4.1, 4.3, 5.8], "600 K": [5.1, 5.1, 5.2, 5.3], "900 K": [4.7, 4.7, 4.7, 4.6]}, "highest_power_factor_over_relaxation_time_1e10_W_per_m_K2_s": {"300 K": 25, "600 K": 46, "900 K": 53}, "doping_at_that_power_factor_per_cm3": {"300 K": 1e+21, "600 K": 1e+21, "900 K": 1e+21}, "seebeck_coefficient_at_that_power_factor_microvolt_per_K": {"300 K": -145, "600 K": -212, "900 K": -243}, "gap_of_these_bands_eV": 5.8}, "ground_state": {"method": "r²SCAN", "program": "dft", "energy_above_hull_meV_per_atom": 0, "magnetic_order": "none"}, "notes_on_the_results": {"notes": ["The bands have a gap of 5.80 eV, against a gap of 5.80 eV without spin–orbit coupling.", "Within 0.3 eV of their bottom, the conduction bands have minima at a point near k = (0, 0, 1.09) (2 valleys). Here k is in the reciprocal axes of the conventional cell. Valleys with a barrier of under 15 meV between them count as one.", "The highest power factor is sought among the dopings of 10¹⁷ to 10²¹ per cm³ that give the coefficient the carriers' own sign, and leave the Fermi level within 0.5 eV of the gap. At 300, 600 and 900 K it is still rising at one of those limits.", "The remaining notes are on the crystal's structure and ground state.", "The crystal's relaxation began in space group P2_1/c with 20 atoms in the primitive cell, and ended within 0.03 Å of the higher symmetry of space group R-3c."]}, "run_times": {"this_property": ["r²SCAN+SOC single point with band energies, 2 runs (10 atoms, 108 k-points): 7 s (bands at 40 k-points) and 20 s (bands at 155 k-points) on 16 vCPUs (AMD EPYC).", "r²SCAN+SOC single point with band energies (10 atoms, 108 k-points, bands at 10 k-points): 9 s on 4 vCPUs (AMD EPYC).", "BoltzTraP2, band interpolation and Boltzmann transport (10 atoms, 7 bands, 165 irreducible k-points): 6 s on 4 vCPUs (AMD EPYC).", "BoltzTraP2, band interpolation and search for valleys (10 atoms, 7 bands, 165 irreducible k-points): 3 s on 4 vCPUs (AMD EPYC).", "Together these used 8.4 vCPU-minutes."]}}